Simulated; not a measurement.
{"series": "Core levels after a step on β-Si₃N₄(0001) with 6.0 NH₂ and 6.0 NH per nm²: first a precursor of Si binds at N–H and loses Cl as HCl; and in this step the grafted group loses Cl as HCl to another N–H", "what_changes": "the rest of the precursor", "about": "These values are gathered from the members' own records, and the series may have further members that aren't given here. A pair of members is compared in the methods that have both. The methods disagree on it if two put it in opposite orders, each by more than any stated margin, and it's otherwise too close to tell if one is within that margin. Signs are counted likewise. A percentage is null where the mean size is within the margin. Agreement between methods doesn't show that they're right.", "quantities": [{"quantity": "Si 2p3/2 binding energy from the clean face's vacuum level, in eV", "methods_and_checks": ["Plane-wave PAW DFT in VASP 6.6.1, as the difference of total energies with and without a core hole, corrected on a surface for the hole's periodic images. Each functional takes the same structure, which r²SCAN+rVV10 in our DFT code relaxed, mostly from a learned potential's proposal. Each element's binding energies are tied to one measured line, so the functionals' agreement on their size shows little, and it's their changes between members that test them. The runs have a frozen core, and on our test molecules r²SCAN's 2p shifts of Al, Si, P and S were on average 6 to 7% larger than all-electron PySCF's, by up to 0.6 eV, and some metals' were off by as large a share or more. A small shift whose initial- and final-state parts nearly cancel can be off by a larger one. A member with unlike atoms of an element gives the sort that its note names. Unless the quantity names an element, that atom can be of another element from one member to the next, as the one that binds comes first. Outside metals each face has its own zero, its vacuum level, so a change of binding energy between faces includes that of their potentials, and spectra wouldn't show it as it stands. Members can differ in their site and coverage, and their own records have the known errors."], "members": [{"member": "SiCl₄", "note": "2p3/2 of Si in Cl2Si, bonded to 2 Cl, and to 2 N of the surface; its sort is unchecked against measurements", "r²SCAN": 106.41, "HSE06": 106.48, "PBEsol": 106.22}, {"member": "SiHCl₃", "note": "2p3/2 of Si in ClHSi, bonded to H and Cl, and to 2 N of the surface; its sort is unchecked against measurements", "r²SCAN": 105.46, "HSE06": 105.51, "PBEsol": 105.32}, {"member": "Si₂Cl₆", "note": "2p3/2 of Si in Cl4Si2, bonded to Cl and Si, and to 2 N of the surface; its own record has a doubt; its sort is unchecked against measurements", "r²SCAN": 104.98, "HSE06": 105.06, "PBEsol": 104.9}], "agreement": {"margin": 0.1, "all methods": {"on_each_member's_sign": {"agree": 3, "disagree": 0}, "on_each_pair's_order": {"agree": 3, "disagree": 0}}, "HSE06 against r²SCAN": {"on_each_member's_sign": {"agree": 3, "disagree": 0}, "on_each_pair's_order": {"agree": 3, "disagree": 0}, "mean_difference": 0.0667, "mean_absolute_difference_as_percent_of_the_mean_size": 0.1, "mean_absolute_difference_in_changes_between_members_as_percent_of_their_mean_size": 2.1}, "PBEsol against r²SCAN": {"on_each_member's_sign": {"agree": 3, "disagree": 0}, "on_each_pair's_order": {"agree": 3, "disagree": 0}, "mean_difference": -0.137, "mean_absolute_difference_as_percent_of_the_mean_size": 0.1, "mean_absolute_difference_in_changes_between_members_as_percent_of_their_mean_size": 7.7}}}, {"quantity": "Cl 2p3/2 binding energy from the clean face's vacuum level, in eV", "methods_and_checks": ["Plane-wave PAW DFT in VASP 6.6.1, as the difference of total energies with and without a core hole, corrected on a surface for the hole's periodic images. Each functional takes the same structure, which r²SCAN+rVV10 in our DFT code relaxed, mostly from a learned potential's proposal. Each element's binding energies are tied to one measured line, so the functionals' agreement on their size shows little, and it's their changes between members that test them. The runs have a frozen core, and on our test molecules r²SCAN's 2p shifts of Al, Si, P and S were on average 6 to 7% larger than all-electron PySCF's, by up to 0.6 eV, and some metals' were off by as large a share or more. A small shift whose initial- and final-state parts nearly cancel can be off by a larger one. A member with unlike atoms of an element gives the sort that its note names. Unless the quantity names an element, that atom can be of another element from one member to the next, as the one that binds comes first. Outside metals each face has its own zero, its vacuum level, so a change of binding energy between faces includes that of their potentials, and spectra wouldn't show it as it stands. Members can differ in their site and coverage, and their own records have the known errors."], "members": [{"member": "SiCl₄", "note": "2p3/2 of Cl in Cl2Si, bonded to Si; its sort is unchecked against measurements", "r²SCAN": 203.57, "HSE06": 203.55, "PBEsol": 203.56}, {"member": "SiHCl₃", "note": "2p3/2 of Cl in ClHSi, bonded to Si; its sort is unchecked against measurements", "r²SCAN": 203.47, "HSE06": 203.44, "PBEsol": 203.44}, {"member": "Si₂Cl₆", "note": "2p3/2 of Cl in Cl4Si2, bonded to Si; the mean of 1 at 202.18 and 3 at 203.19 in r²SCAN; its own record has a doubt; its sort is unchecked against measurements", "r²SCAN": 202.93, "HSE06": 202.92, "PBEsol": 202.93}], "agreement": {"margin": 0.1, "all methods": {"on_each_member's_sign": {"agree": 3, "disagree": 0}, "on_each_pair's_order": {"agree": 2, "disagree": 0, "too_close_to_tell": 1}}, "HSE06 against r²SCAN": {"on_each_member's_sign": {"agree": 3, "disagree": 0}, "on_each_pair's_order": {"agree": 2, "disagree": 0, "too_close_to_tell": 1}, "mean_difference": -0.02, "mean_absolute_difference_as_percent_of_the_mean_size": 0.0, "mean_absolute_difference_in_changes_between_members_as_percent_of_their_mean_size": 3.1}, "PBEsol against r²SCAN": {"on_each_member's_sign": {"agree": 3, "disagree": 0}, "on_each_pair's_order": {"agree": 2, "disagree": 0, "too_close_to_tell": 1}, "mean_difference": -0.0133, "mean_absolute_difference_as_percent_of_the_mean_size": 0.0, "mean_absolute_difference_in_changes_between_members_as_percent_of_their_mean_size": 4.7}}}, {"quantity": "shift from the substrate's own line, of a surface atom that the species has changed, in eV", "methods_and_checks": ["Plane-wave PAW DFT in VASP 6.6.1, as the difference of total energies with and without a core hole, corrected on a surface for the hole's periodic images. Each functional takes the same structure, which r²SCAN+rVV10 in our DFT code relaxed, mostly from a learned potential's proposal. Each element's binding energies are tied to one measured line, so the functionals' agreement on their size shows little, and it's their changes between members that test them. The runs have a frozen core, and on our test molecules r²SCAN's 2p shifts of Al, Si, P and S were on average 6 to 7% larger than all-electron PySCF's, by up to 0.6 eV, and some metals' were off by as large a share or more. A small shift whose initial- and final-state parts nearly cancel can be off by a larger one. A member with unlike atoms of an element gives the sort that its note names. Unless the quantity names an element, that atom can be of another element from one member to the next, as the one that binds comes first. Outside metals each face has its own zero, its vacuum level, so a change of binding energy between faces includes that of their potentials, and spectra wouldn't show it as it stands. Members can differ in their site and coverage, and their own records have the known errors."], "members": [{"member": "SiCl₄", "note": "1s of surface N bonded to H and Si, and to Si of the species; its sort is unchecked against measurements", "r²SCAN": 1.49, "HSE06": 1.48, "PBEsol": 1.41}, {"member": "SiHCl₃", "note": "1s of surface N bonded to H and Si, and to Si of the species; its sort is unchecked against measurements", "r²SCAN": 0.88, "HSE06": 0.86, "PBEsol": 0.8}, {"member": "Si₂Cl₆", "note": "1s of surface N bonded to H and Si, and to Si of the species; its own record has a doubt; its sort is unchecked against measurements", "r²SCAN": 1.05, "HSE06": 1.03, "PBEsol": 0.98}], "agreement": {"margin": 0.1, "all methods": {"on_each_member's_sign": {"agree": 3, "disagree": 0}, "on_each_pair's_order": {"agree": 3, "disagree": 0}}, "HSE06 against r²SCAN": {"on_each_member's_sign": {"agree": 3, "disagree": 0}, "on_each_pair's_order": {"agree": 3, "disagree": 0}, "mean_difference": -0.0167, "mean_absolute_difference_as_percent_of_the_mean_size": 1.5, "mean_absolute_difference_in_changes_between_members_as_percent_of_their_mean_size": 1.6}, "PBEsol against r²SCAN": {"on_each_member's_sign": {"agree": 3, "disagree": 0}, "on_each_pair's_order": {"agree": 3, "disagree": 0}, "mean_difference": -0.0767, "mean_absolute_difference_as_percent_of_the_mean_size": 6.7, "mean_absolute_difference_in_changes_between_members_as_percent_of_their_mean_size": 1.6}}}]}